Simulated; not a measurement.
{"formula": "NiIr2", "space_group": "Cmcm", "property": "band gap", "method": {"name": "HSE06, without phonons or spin–orbit coupling", "program": "dft", "known_error": "In our tests HSE06 closed several narrow gaps, of up to 0.3 eV, and an optical one of 0.75 eV. A zero can also be false where the real crystal has a lower symmetry."}, "caution": "The crystal's structure or ground state is in some doubt; see the notes after the results.", "values": {"band_gap_eV": 0.0}, "structure": {"cell": {"a": 7.895, "b": 4.563, "c": 4.359}, "sites": [["Ni", "4c", 0, 0.1717, 0.25], ["Ir", "8g", 0.1635, 0.6745, 0.25]], "relaxed_in": "r²SCAN", "starting_structure": "a calculated one from the Alexandria database"}, "ground_state": {"method": "r²SCAN", "program": "dft", "energy_above_hull_meV_per_atom": 71, "band_gap_eV": 0.0, "band_gap_with_spin_orbit_eV": 0.0, "magnetic_order": "antiferromagnetic", "kind_of_order_is_decided_in_this_method": false}, "notes_on_the_results": {"notes": ["The remaining notes are on the crystal's structure and ground state.", "Another structure of this formula, one from Alexandria in space group Immm, lies 64 meV per atom below the crystal.", "The magnetic order is undecided, since the lowest states are too close to rank with confidence. Only some starts reach its moments, and DFT often gives such a metal moments that the real one lacks, so this one's may not be real.", "Spin–orbit coupling takes the ground state's largest spin moment from 0.38 to 0.17 μB."]}, "run_times": {"this_property": ["HSE06 single point with band energies (12 atoms, 108 k-points, bands at 16 k-points, spin-polarised): 1.7 min on 16 vCPUs (AMD EPYC).", "HSE06 single point (12 atoms, 108 k-points, spin-polarised): 61 s on 16 vCPUs (AMD EPYC).", "Together these used 43 vCPU-minutes."]}}